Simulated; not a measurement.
{"formula": "BaAu9Zn3", "space_group": "C2/m", "property": "Bader charges", "method": {"name": "r²SCAN, with Bader's analysis of the density", "program": "our DFT code", "known_error": "In our tests on over 100 crystals, our DFT code's and VASP's mean charges of an element differed by 0.01 e in the median, and by about 0.3 e at most, in perchlorates, where our DFT code's match a calculation with all the electrons."}, "notes": ["Sites are numbered by element in the order of the structure's list, and are given only where an element's atoms differ by 0.05 e or more.", "A Bader charge is not an oxidation state: in a salt it's usually smaller, and in an alloy it also counts how the atoms share the space.", "Our own script averages the atoms' charges, and gives any maximum of the density on a bond between two like atoms of a non-metal or metalloid to those atoms.", "Electrons between the atoms, as in an electride, count as an atom's unless the density has a maximum there.", "The values leave out spin–orbit coupling."], "structure": {"cell": {"a": 5.429, "b": 13.734, "c": 6.861, "beta": 108.64}, "sites": [["Ba", "2a", 0, 0, 0], ["Au", "2c", 0, 0, 0.5], ["Au", "8j", 0.0825, 0.3856, 0.2237], ["Au", "8j", 0.1348, 0.1789, 0.3366], ["Zn", "2d", 0, 0.5, 0.5], ["Zn", "4e", 0.25, 0.25, 0]], "relaxed_in": "r²SCAN", "starting_structure": "a calculated one from the Alexandria database"}, "values": {"mean_charges_e": {"Ba": 1.36, "Au": -0.34, "Zn": 0.57}, "charges_of_unlike_sites_e": {"Au1": -0.29, "Au2": -0.4, "Au3": -0.29}, "mean_basin_volumes_Å3": {"Ba": 22.7, "Au": 20.5, "Zn": 11.9}}, "ground_state": {"method": "r²SCAN", "program": "our DFT code", "energy_above_hull_meV_per_atom": 33, "magnetic_order": "none"}, "run_times": {"this_property": ["Our DFT code, r²SCAN single point with Bader charges (13 atoms, 420 k-points): 26 s on 16 vCPUs (AMD EPYC)."]}}